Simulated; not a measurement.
{"formula": "Rb3K2AgI6", "space_group": "C2/m", "property": "electric field gradients and quadrupole couplings", "method": {"name": "r²SCAN+rVV10", "program": "dft", "known_error": "In our tests on 74 crystals, 83 quadrupole couplings of various elements lay typically 10% from the measured ones, and within 25% four times in five, though small ones can be far off."}, "notes": ["The gradients are for atoms at rest. Vzz is the tensor's principal value of largest size. A coupling is the size of eQVzz/h, for the isotope's tabulated quadrupole moment Q (Stone, IAEA, INDC(NDS)-0833, 2021). A site's number counts its element's sites in the structure's order.", "Spin–orbit coupling is left out, which can move the gradients at and beside I. In our tests it moved some heavy elements' by next to nothing, and Bi's in Bi₂Se₃ by over half.", "The remaining notes are on the crystal's structure and ground state.", "r²SCAN+rVV10 puts Cu's and Ag's filled d levels too high, so such a compound's gap is typically 1 to 2 eV too narrow, and can close.", "With spin–orbit coupling a gap in r²SCAN+rVV10 is usually too narrow, so it needn't be nearer the real one than the gap without."], "caution": "The crystal's structure or ground state is in some doubt; see the notes after the results.", "structure": {"cell": {"a": 8.528, "b": 14.721, "c": 8.594, "beta": 109.41}, "sites": [["Rb", "2a", 0, 0, 0], ["Rb", "4g", 0, 0.3246, 0], ["K", "4h", 0, 0.164, 0.5], ["Ag", "2d", 0, 0.5, 0.5], ["I", "4i", 0.2694, 0, 0.729], ["I", "8j", 0.2744, 0.1536, 0.2807]], "relaxed_in": "r²SCAN+rVV10", "starting_structure": "a calculated one from the Alexandria database"}, "values": {"sites": {"Rb1": {"Vzz_1e21_V_per_m2": -2.84, "asymmetry": 0.44, "isotope": "87Rb", "quadrupole_coupling_size_MHz": 9.17, "highest_NQR_line_MHz": 4.73}, "Rb2": {"Vzz_1e21_V_per_m2": -1.8, "asymmetry": 0.26, "isotope": "87Rb", "quadrupole_coupling_size_MHz": 5.82, "highest_NQR_line_MHz": 2.94}, "K": {"Vzz_1e21_V_per_m2": 0.64, "asymmetry": 0.08, "isotope": "39K", "quadrupole_coupling_size_MHz": 0.933, "highest_NQR_line_MHz": 0.467}, "Ag": {"Vzz_1e21_V_per_m2": 0.61, "asymmetry": 0.4}, "I1": {"Vzz_1e21_V_per_m2": 9.54, "asymmetry": 0.23, "Vzz_axis": "towards a neighbouring Ag", "isotope": "127I", "quadrupole_coupling_size_MHz": 159, "highest_NQR_line_MHz": 47.1}, "I2": {"Vzz_1e21_V_per_m2": 10.7, "asymmetry": 0.13, "Vzz_axis": "towards a neighbouring Ag", "isotope": "127I", "quadrupole_coupling_size_MHz": 178, "highest_NQR_line_MHz": 53.2}}}, "ground_state": {"method": "r²SCAN+rVV10", "program": "dft", "energy_above_hull_meV_per_atom": 49, "magnetic_order": "none"}, "notes_on_the_results": {"notes": ["By Löwdin's projections, I1's p orbital along the axis of Vzz holds 1.88 electrons, and the two across it 1.92 each on average; I2's p orbital along the axis of Vzz holds 1.87 electrons, and the two across it 1.92 each on average. These counts move charge from anions to cations, so they compare only between sites with like neighbours, and to about 0.03 electron. In our tests an imbalance of under 0.2 electron followed the gradient poorly.", "The remaining notes are on the crystal's structure and ground state.", "The crystal's relaxation moved far from the starting structure."]}, "run_times": {"this_property": ["r²SCAN+rVV10 single point with electric field gradients (12 atoms, 84 k-points): 7 s on 16 vCPUs (AMD EPYC).", "r²SCAN+rVV10 single point (12 atoms, 84 k-points): 11 s on 16 vCPUs (AMD EPYC).", "Together these used 4.8 vCPU-minutes."]}}